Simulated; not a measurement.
{"property": "capture of carriers at a defect's level", "host": "silicon", "formula": "Si", "space_group": "Fd-3m", "defect": "an interstitial N", "symbol": "N_i", "level": "(0/-1)", "method": "Every value is calculated by DFT, and not measured, in our plane-wave PAW DFT code. Each is under its method's name: the screened hybrid HSE06; DD-r²SCAN, which is r²SCAN with a share of 1/ε∞ = 0.089 of unscreened exact exchange; the middle-range hybrid HISS; or plain r²SCAN, whose gap is too narrow. The cell has 216 sites, on r²SCAN's lattice, with a shifted 2×2×2 k-mesh and smooth cutoffs centred on 480 eV (HSE06 and HISS) and 510 eV (DD-r²SCAN and r²SCAN). Each charge's start came from a search of many sites, shapes and spins in r²SCAN and HSE06, on an earlier build. HSE06 relaxed those starts. To find two states that a downhill path joins, one charge's structure is then given the other charge and relaxed. Each method relaxed both states at those spins, and followed each along the line through the minima, with closed shells kept unpolarised. Lower electronic states were searched for at both minima's structures, and not at the other points. The points take a looser SCF tolerance than the default, which moved a test's energy by under 0.2 meV. Where the carrier leaves its orbital on the defect, the difference of the two curves is extended as a straight line. Levels have Kumagai and Oba's correction (Phys. Rev. B 89, 195205), and count from that method's own band edges. Cross-sections follow Alkauskas, Yan and Van de Walle (Phys. Rev. B 90, 075202), on each method's anharmonic curves. All take HSE06's electron–phonon coupling with the bands within 26 meV of the edge, uncorrected for the cell's charge, and a point charge's Sommerfeld factor at HSE06's harmonic mean mass. That analysis is by our own code. There is no spin–orbit coupling, dispersion term, vibrational entropy or narrowing of the gap by vibrations.", "lab_check": {"result": "This kind missed most of the marks that were set before it was compared with measurements. Only its levels passed. The figures are HSE06's, mostly for Si, Ge and GaN, and no gate oxide or silicon nitride was checked.", "levels": "Passed in HSE06 and DD-r²SCAN, and missed in the other two. 55 of 57 were found, and missed by 0.13 eV on average (10% of the gap), and by up to 0.67. DD-r²SCAN's missed by 0.13, HISS's by 0.18 and r²SCAN's by 0.28. Differences within a host missed by 0.14 eV, which is 90% of their mean size, though those over 0.2 eV had the right sign in 93% of pairs. The only three in oxides (Ga₂O₃ and ZnO) were all about 0.4 eV too shallow (34 to 71% of their depth). HSE06's gaps of GaN and AlN are 8% too narrow, and the other hybrids' 5 to 16% too wide. Oxides' gaps may be further off.", "relaxation_energies": "Missed. 20 were too large by 0.17 eV on average (53% of the measured mean), as an offset and not a factor, and the other hybrids' were larger still. In GaN about 0.07 eV of that comes from how the measured ones are defined. Changes within a host were good to 28%, and those over 0.1 eV had the right sign in 96% of pairs. Ten phonon energies were 37% too low, largely as they leave out the ions beyond the cell.", "light": "Missed. All 16 energies were too low, by 0.45 eV on average (17%; DD-r²SCAN's missed by 12% and HISS's by 11%) and by up to 1.3 in ZnO, though changes over 0.2 eV within a host all had the right sign. Ten widths in GaN were within 11% on average, but their order was unreliable.", "cross_sections": "Missed badly. 30 of 44 got a value. The 16 that release under three times their relaxation energy were off by a median factor of 10, and by up to 10⁵. The other 14 were off by a median factor of about 6,000, and by up to 10¹⁰ or more, nearly all too low, as were all 7 at attractive centres.", "barriers": "Missed. The cross-sections' own had a value for only 11, which missed by 0.02 eV on average, or as much as their size. Of the 16 classical barriers on the curves, 8 were under 0.1 eV, and the rest were 0.12 to 2.3 eV. So a high barrier or a small cross-section here doesn't show that the real capture is slow."}, "known_error": "A random sample, of 69 levels of 25 defects, was repeated in HSE06 in a cell about twice as large, at one k-point. In gaps over 2 eV the levels moved by 0.3% of the gap on average, the relaxation energies by 1.5% of their mean and the barriers by 5% of theirs. In narrower gaps those were 1.3%, 7% and 27%, the last mostly in a few cases. Cross-sections typically moved under twofold, but at worst by over 10⁵ (in Ge). By the later, fuller set of those repeats, about one in nine distances between the minima, and one in seven Huang–Rhys factors, moved by 10% or more. Searching 26 crossings in all coordinates changed their barriers by about 20% of their mean, and lowered 5 by over 0.1 eV. In a small cell, VASP's HSE06 repeated 172 sums of the two relaxation energies to 0.3% of their mean in the wider gaps, and to 0.5% in the narrower. In one more it ended in another electronic state, and was 55% higher. A barrier that rests on an extended curve is rough. Searching 61 defects again, with three times the random moves, found a lower state at 7 of their 183 stable charges (4%).", "definitions": "Q is the mass-weighted distance along the straight line from the higher charge's minimum (x = 0) to the lower's (x = 1). A charge's relaxation energy is its energy at the other's structure above its own minimum. Its phonon energy is from the cell's curvature along Q about that minimum, and its Huang–Rhys factor counts the phonons in its relaxation. A barrier on the curves is the least classical energy at which the two states meet, with the carrier at its band's edge. Tunnelling or a crossing off the line can make a real activation energy far lower, and a repulsive centre's field adds to it. Marcus's is (released − λ)²/4λ, for the mean relaxation energy λ, where the two are within twofold. A capture is inverted if it releases more than the final charge's relaxation energy. Light's energies are vertical ones, between the level and that band's edge. They're given where they lie in the gap and both charges keep the carrier on the defect, and don't show that it glows. A width is at half height, for a Gaussian. It takes one vibration along the line for all those in the cell, and so is narrower than they would give wherever soft and stiff ones both take part. A cross-section is for direct capture by many phonons alone, into one final structure, and is the coefficient over √(3kT/m), with the density-of-states mass. It leaves out capture through excited or hydrogen-like states, other vibrations, Auger capture and light, so a real one can be far larger. The carrier is taken to be in its band, though many oxides trap holes by themselves. A host's atom between the sites, with an empty site beside it, has sometimes just swung aside by about 1 Å, with its bonds whole. A small v is a vacancy.", "notes_with_values_in_HSE06_unless_they_name_another_method": ["Some of these results are doubtful; see the notes after them."], "band_gap_eV": {"HSE06": 1.14, "DD-r²SCAN": 1.15, "HISS": 1.42, "r²SCAN": 0.77}, "level_above_valence_band_eV": {"HSE06": 1.04, "DD-r²SCAN": 1.06, "HISS": 1.37, "r²SCAN": 0.79}, "distance_between_the_minima_u½Å": {"HSE06": 2.52, "DD-r²SCAN": 2.35, "HISS": 2.56, "r²SCAN": 2.04}, "longest_move_of_an_atom_Å": {"HSE06": 0.29, "DD-r²SCAN": 0.28, "HISS": 0.3, "r²SCAN": 0.26}, "states": [{"charge": 0, "net_spin_μB": 1, "structure_in_HSE06": "One N lies between the sites, with 3 Si at 1.72 to 1.77 Å.", "relaxation_energy_eV": {"HSE06": 0.24, "DD-r²SCAN": 0.22, "HISS": 0.29, "r²SCAN": 0.16}, "phonon_energy_meV": {"HSE06": 19, "DD-r²SCAN": 19, "HISS": 21, "r²SCAN": 19}, "Huang_Rhys_factor": {"HSE06": 12.0, "DD-r²SCAN": 11.0, "HISS": 14.0, "r²SCAN": 8.6}}, {"charge": -1, "net_spin_μB": 0, "structure_in_HSE06": "One N lies between the sites, with 3 Si at 1.75 to 1.76 Å. Of the host's other atoms, these have drawn apart: Si–Si from 2.36 to 3.11 Å.", "relaxation_energy_eV": {"HSE06": 0.15, "DD-r²SCAN": 0.13, "HISS": 0.16, "r²SCAN": 0.1}, "phonon_energy_meV": {"HSE06": 17, "DD-r²SCAN": 16, "HISS": 17, "r²SCAN": 15}, "Huang_Rhys_factor": {"HSE06": 8.9, "DD-r²SCAN": 8.4, "HISS": 9.6, "r²SCAN": 6.6}}], "electron_capture": {"reaction": "N_i(0) + e⁻ → N_i(-1)", "centre": "neutral", "energy_released_eV": {"HSE06": 0.1, "DD-r²SCAN": 0.09, "HISS": 0.05, "r²SCAN": -0.01}, "barrier_on_the_curves_eV": {"HSE06": 0.01, "DD-r²SCAN": 0.01, "HISS": 0.03, "r²SCAN": 0.04}, "Marcus's_barrier_eV": {"HSE06": 0.01, "DD-r²SCAN": 0.01, "HISS": 0.03, "r²SCAN": 0.04}, "absorbed_light_that_frees_the_carrier_eV": {"HSE06": 0.33, "DD-r²SCAN": 0.31, "HISS": 0.35, "r²SCAN": 0.15}, "direct_multiphonon_cross_section_at_300_K_cm²": {"HSE06": 3.8e-14, "DD-r²SCAN": 4.6e-14, "HISS": 1.1e-14, "r²SCAN": 2.5e-15}, "its_range_among_the_hybrids_in_decades": 0.6, "in_HSE06": {"coupling_eV_per_u½Å": 0.034, "coupling_taken_at": "N_i(-1)", "Sommerfeld_factor_at_300_K": 1.0, "coefficient_at_300_K_cm³_per_s": 8e-07, "cross_section_cm²": {"150 K": 5.8e-14, "450 K": 2.9e-14}, "its_activation_energy_near_300_K_eV": -0.02}}, "hole_capture": {"reaction": "N_i(-1) + h⁺ → N_i(0)", "centre": "attractive", "energy_released_eV": {"HSE06": 1.04, "DD-r²SCAN": 1.06, "HISS": 1.37, "r²SCAN": 0.79}, "barrier_on_the_curves_eV": {"HSE06": "not found, as too few points count", "DD-r²SCAN": "not found, as too few points count", "HISS": "not found, as too few points count", "r²SCAN": "not found, as too few points count"}, "Marcus's_barrier_eV": {"HSE06": 0.92, "DD-r²SCAN": 1.12, "HISS": 1.43, "r²SCAN": 0.82}, "emitted_light_eV": {"HSE06": 0.81, "DD-r²SCAN": 0.84, "HISS": 1.08, "r²SCAN": 0.63}, "its_width_at_0_K_eV": {"HSE06": 0.15, "DD-r²SCAN": 0.15, "HISS": 0.18, "r²SCAN": 0.13}, "no_cross_section": "The curves give none."}, "agreement_between_methods": {"the_level_lies": {"in the gap's upper half": "HSE06, DD-r²SCAN and HISS", "outside the gap": "r²SCAN"}, "the_electron's_capture_is": {"not inverted": "HSE06, DD-r²SCAN, HISS and r²SCAN"}, "the_hole's_capture_is": {"inverted": "HSE06, DD-r²SCAN, HISS and r²SCAN"}, "range_of_λ_among_the_hybrids_as_percent_of_its_mean": 27}, "atoms_in_HSE06": {"orbital_that_takes_the_carrier": "By Löwdin's projections at x = 0.5 and one k-point, which can make like atoms differ, it has 37% on Si1 (mostly p) and 10% on Si7 (mostly p), and 10% on the half of the atoms that is furthest from the defect.", "bonds_and_near_distances_that_change_most_Å_from_0_to_-1": ["Si7–Si6 2.449 → 2.627", "Si6–Si3 2.460 → 2.393", "Si1–N1 1.724 → 1.763", "Si1–Si3 2.647 → 2.619", "Si1–Si5 2.288 → 2.306", "Si1–Si4 2.289 → 2.306"], "columns": "atom | place at x = 0, in Å from the defect's middle | move to x = 1, in Å | moments at x = 0 and 1, in μB", "nearest_atoms": ["N1 | 0.00 0.00 0.00 | -0.05 0.05 0.03 | 0.03 0.00", "Si1 | -0.23 0.23 1.69 | -0.20 0.20 0.01 | 0.35 0.00", "Si2 | 1.19 -1.19 -0.53 | -0.05 0.05 0.06 | 0.02 0.00", "Si3 | -1.18 1.18 -0.58 | -0.01 0.01 -0.10 | 0.04 0.00", "Si4 | -1.46 -1.47 2.62 | 0.04 0.02 -0.01 | 0.04 0.00", "Si5 | 1.47 1.46 2.62 | -0.02 -0.04 -0.01 | 0.04 0.00", "Si6 | -2.51 2.51 1.00 | 0.19 -0.19 0.09 | 0.07 0.00", "Si7 | -3.98 3.98 -0.29 | 0.05 -0.05 0.07 | 0.05 0.00"]}, "curves_in_HSE06": {"columns": "x | Q in u½Å | the cell's energy in eV above its own minimum, of N_i(0) | of N_i(-1). Brackets mark a point that the curve leaves out, as one charge's electrons are changing their state there or before it, and a dash one that wasn't obtained.", "points": ["-2.57 | -6.49 | 2.640 | –", "-1.96 | -4.96 | 1.427 | (1.694)", "-1.35 | -3.40 | 0.625 | 0.921", "-0.73 | -1.84 | 0.170 | 0.447", "0.00 | 0.00 | 0.000 | 0.152", "0.25 | 0.63 | 0.017 | 0.093", "0.50 | 1.26 | 0.064 | 0.046", "0.75 | 1.89 | 0.138 | 0.014", "1.00 | 2.52 | 0.238 | 0.000", "1.84 | 4.64 | 0.973 | 0.414", "1.96 | 4.96 | 1.208 | 0.617", "2.27 | 5.73 | 2.128 | 1.476", "2.51 | 6.34 | (3.387) | 2.702"]}, "host_crystal": {"primitive_cell_Å": ["0.0000 2.7221 -2.7221", "-2.7221 -2.7221 0.0000", "0.0000 2.7221 2.7221"], "supercell_matrix": [[-3, -6, -3], [-3, 0, 3], [-3, 0, -3]], "nearest_image_Å": 16.3, "means_over_directions_in_HSE06": {"optical_permittivity": 11.22, "static_permittivity": 11.2}, "masses_of_one_band_and_valley_in_HSE06": {"electron": {"density_of_states": 0.32, "harmonic_mean": 0.26}, "hole": {"density_of_states": 0.57, "harmonic_mean": 0.22}}}, "notes_on_the_results": {"notes_with_values_in_HSE06_unless_they_name_another_method": ["This N_i(-1) lies 0.19 eV above the lowest that was found at that charge, and so is metastable. The level between the two charges' lowest states is at 0.86 eV from the valence band's edge.", "In r²SCAN the level lies outside the gap, so one of the two charges would give up its carrier to a band."]}, "run_times": ["HSE06 relaxation and search for lower electronic states in our DFT code, 4 runs (217 atoms): 48 to 78 s each on one H200.", "HSE06 in our DFT code: both charges' relaxations, the points of both curves, and the searches for lower electronic states (217 atoms): 481 s on one H200.", "HSE06 relaxation of the perfect supercell, and band edges in the primitive cell, in our DFT code (216 atoms): 28 s on one H200.", "HSE06 electron–phonon couplings with the band edges in our DFT code (217 atoms): 431 s on one H200.", "DD-r²SCAN in our DFT code: both charges' relaxations, the points of both curves, and the searches for lower electronic states (217 atoms): 653 s on one H200.", "DD-r²SCAN relaxation of the perfect supercell, and band edges in the primitive cell, in our DFT code (216 atoms): 21 s on one H200.", "HISS in our DFT code: both charges' relaxations, the points of both curves, and the searches for lower electronic states (217 atoms): 540 s on one H200.", "HISS relaxation of the perfect supercell, and band edges in the primitive cell, in our DFT code (216 atoms): 29 s on one H200.", "r²SCAN in our DFT code: both charges' relaxations, the points of both curves, and the searches for lower electronic states (217 atoms): 3,975 s on 32 vCPUs (AMD EPYC).", "r²SCAN relaxation of the perfect supercell, and band edges in the primitive cell, in our DFT code (216 atoms): 48 s on 32 vCPUs (AMD EPYC)."]}